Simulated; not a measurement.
{"series": "Ions by the loss of AsH3 from AlClₙ(AsH3), in the gas", "what_changes": "the number of Cl ligands, n", "about": "These values are gathered from the members' own records, and the series may have further members that aren't given here. A pair of members is compared in the methods that have both. The methods disagree on it if two put it in opposite orders, each by more than any stated margin, and it's otherwise too close to tell if one is within that margin. Signs are counted likewise. A percentage is null where the mean size is within the margin. Agreement between methods doesn't show that they're right.", "quantities": [{"quantity": "the threshold at 0 K of dissociative ionisation, in eV", "methods_and_checks": ["A threshold is the least energy that an electron has to bring for the parts at rest, with no barrier or resonance calculated, and a negative one means that the step gives out energy. Single points in PySCF, in a triple-zeta basis with diffuse functions (quadruple zeta for CCSD(T)), on ωB97X-D3(BJ) structures, with a shared spin–orbit shift and, unless the value is vertical, zero-point energy. A member may never have been made. Each ion has the lowest form that any start reached. Other isomers weren't searched for, and may lie lower. The check that follows covers only the members that are marked as within it. On 16 measured thresholds of dissociative ionisation (of halomethanes, three hydrides and three carbonyls), ωB97M-V is off by a mean of 0.25 eV (2.1%), which passes the limit of 3% that was set beforehand, as do its trends."], "members": [{"member": "e⁻ + Al(AsH3) → Al⁺ + AsH3 + 2 e⁻", "ωB97M-V": 5.81, "PBE0-D3(BJ)": 6.43, "r²SCAN-D4": 6.49, "B2GP-PLYP-D3(BJ)": 6.12, "CCSD(T)": 6.14}, {"member": "e⁻ + AlCl(AsH3) → AlCl⁺ + AsH3 + 2 e⁻", "ωB97M-V": 9.35, "PBE0-D3(BJ)": 9.27, "r²SCAN-D4": 9.07, "B2GP-PLYP-D3(BJ)": 9.25, "CCSD(T)": 9.29}, {"member": "e⁻ + AlCl2(AsH3) → AlCl2⁺ + AsH3 + 2 e⁻", "ωB97M-V": 8.09, "PBE0-D3(BJ)": 8.43, "r²SCAN-D4": 8.4, "B2GP-PLYP-D3(BJ)": 8.25, "CCSD(T)": 8.21}, {"member": "e⁻ + AlCl3(AsH3) → AlCl3⁺ + AsH3 + 2 e⁻", "ωB97M-V": 11.99, "PBE0-D3(BJ)": 11.91, "r²SCAN-D4": 11.76, "B2GP-PLYP-D3(BJ)": 12.09, "CCSD(T)": 12.14}], "agreement": {"margin": 0.05, "all methods": {"on_each_member's_sign": {"agree": 4, "disagree": 0}, "on_each_pair's_order": {"agree": 6, "disagree": 0}}, "PBE0-D3(BJ) against ωB97M-V": {"on_each_member's_sign": {"agree": 4, "disagree": 0}, "on_each_pair's_order": {"agree": 6, "disagree": 0}, "mean_difference": 0.2, "mean_absolute_difference_as_percent_of_the_mean_size": 3.2, "mean_absolute_difference_in_changes_between_members_as_percent_of_their_mean_size": 12.7}, "r²SCAN-D4 against ωB97M-V": {"on_each_member's_sign": {"agree": 4, "disagree": 0}, "on_each_pair's_order": {"agree": 6, "disagree": 0}, "mean_difference": 0.12, "mean_absolute_difference_as_percent_of_the_mean_size": 4.3, "mean_absolute_difference_in_changes_between_members_as_percent_of_their_mean_size": 17.3}, "B2GP-PLYP-D3(BJ) against ωB97M-V": {"on_each_member's_sign": {"agree": 4, "disagree": 0}, "on_each_pair's_order": {"agree": 6, "disagree": 0}, "mean_difference": 0.118, "mean_absolute_difference_as_percent_of_the_mean_size": 1.9, "mean_absolute_difference_in_changes_between_members_as_percent_of_their_mean_size": 6.5}, "CCSD(T) against ωB97M-V": {"on_each_member's_sign": {"agree": 4, "disagree": 0}, "on_each_pair's_order": {"agree": 6, "disagree": 0}, "mean_difference": 0.135, "mean_absolute_difference_as_percent_of_the_mean_size": 1.9, "mean_absolute_difference_in_changes_between_members_as_percent_of_their_mean_size": 6.1}}}, {"quantity": "the threshold at 0 K of dissociative attachment, with the electron on what remains, in eV", "methods_and_checks": ["A threshold is the least energy that an electron has to bring for the parts at rest, with no barrier or resonance calculated, and a negative one means that the step gives out energy. Single points in PySCF, in a triple-zeta basis with diffuse functions (quadruple zeta for CCSD(T)), on ωB97X-D3(BJ) structures, with a shared spin–orbit shift and, unless the value is vertical, zero-point energy. A member may never have been made. Each ion has the lowest form that any start reached. Other isomers weren't searched for, and may lie lower. Thresholds of attachment aren't checked against measurements."], "members": [{"member": "e⁻ + Al(AsH3) → Al⁻ + AsH3", "ωB97M-V": -0.17, "PBE0-D3(BJ)": -0.16, "r²SCAN-D4": -0.26, "B2GP-PLYP-D3(BJ)": -0.06, "CCSD(T)": -0.26}, {"member": "e⁻ + AlCl(AsH3) → AlCl⁻ + AsH3", "ωB97M-V": 0.06, "PBE0-D3(BJ)": -0.13, "r²SCAN-D4": -0.23, "B2GP-PLYP-D3(BJ)": 0.02, "CCSD(T)": -0.1}, {"member": "e⁻ + AlCl2(AsH3) → AlCl2⁻ + AsH3", "ωB97M-V": -2.08, "PBE0-D3(BJ)": -1.74, "r²SCAN-D4": -1.65, "B2GP-PLYP-D3(BJ)": -1.8, "CCSD(T)": -1.96}, {"member": "e⁻ + AlCl3(AsH3) → AlCl3⁻ + AsH3", "ωB97M-V": -0.64, "PBE0-D3(BJ)": -0.74, "r²SCAN-D4": -0.83, "B2GP-PLYP-D3(BJ)": -0.61, "CCSD(T)": -0.72}], "agreement": {"margin": 0.05, "all methods": {"on_each_member's_sign": {"agree": 3, "disagree": 1}, "on_each_pair's_order": {"agree": 5, "disagree": 0, "too_close_to_tell": 1}}, "PBE0-D3(BJ) against ωB97M-V": {"on_each_member's_sign": {"agree": 3, "disagree": 1}, "on_each_pair's_order": {"agree": 5, "disagree": 0, "too_close_to_tell": 1}, "mean_difference": 0.015, "mean_absolute_difference_as_percent_of_the_mean_size": 21.7, "mean_absolute_difference_in_changes_between_members_as_percent_of_their_mean_size": 24.7}, "r²SCAN-D4 against ωB97M-V": {"on_each_member's_sign": {"agree": 3, "disagree": 1}, "on_each_pair's_order": {"agree": 5, "disagree": 0, "too_close_to_tell": 1}, "mean_difference": -0.035, "mean_absolute_difference_as_percent_of_the_mean_size": 33.9, "mean_absolute_difference_in_changes_between_members_as_percent_of_their_mean_size": 32.8}, "B2GP-PLYP-D3(BJ) against ωB97M-V": {"on_each_member's_sign": {"agree": 3, "disagree": 0, "too_close_to_tell": 1}, "on_each_pair's_order": {"agree": 6, "disagree": 0}, "mean_difference": 0.095, "mean_absolute_difference_as_percent_of_the_mean_size": 15.6, "mean_absolute_difference_in_changes_between_members_as_percent_of_their_mean_size": 15.1}, "CCSD(T) against ωB97M-V": {"on_each_member's_sign": {"agree": 3, "disagree": 1}, "on_each_pair's_order": {"agree": 6, "disagree": 0}, "mean_difference": -0.0525, "mean_absolute_difference_as_percent_of_the_mean_size": 15.3, "mean_absolute_difference_in_changes_between_members_as_percent_of_their_mean_size": 12.3}}}]}